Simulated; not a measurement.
{"formula": "TaTe4I", "space_group": "P-1", "property": "point defect", "of": {"defect": "I vacancy"}, "method": {"name": "DD-RSH-CAM supercell at one k-point, with the atoms held where r²SCAN+rVV10 left them after a search in PBEsol, and corrected for its size", "program": "VASP 6.6.1, with our DFT code for the band gap and the permittivities, and pydefect 0.10.1 for the correction", "known_error": "Seven anion vacancies' levels were 0.2 eV from measured ones on average."}, "caution": "Some of these results are doubtful; see the notes after them.", "values": {"host_band_gap_eV": 0.67, "stable_charges": null, "transition_levels": null}, "structure": {"cell": {"a": 6.729, "b": 7.918, "c": 8.568, "alpha": 112.53, "beta": 102.53, "gamma": 101.03}, "sites": [["Ta", "2i", 0.2495, 0.0013, 0.4989], ["Te", "2i", 0.0315, 0.8773, 0.7069], ["Te", "2i", 0.1198, 0.3288, 0.6704], ["Te", "2i", 0.3836, 0.8568, 0.1916], ["Te", "2i", 0.4614, 0.7483, 0.5751], ["I", "2i", 0.2489, 0.4004, 0.0728]], "relaxed_in": "r²SCAN+rVV10", "starting_structure": "a calculated one from the Materials Project"}, "ground_state": {"method": "r²SCAN+rVV10", "program": "our DFT code", "energy_above_hull_meV_per_atom": 0, "magnetic_order": "none"}, "notes_on_the_results": {"notes": ["Those differ slightly, which adds to the error of any difference between the runs, and can by itself fail a check.", "Charges from +3 to −1 were calculated, in a supercell of 48 atoms whose images lie 11.3 Å apart. There, at one mean-value k-point, away from Γ, VASP relaxed 15 defect structures with PBEsol, and then, with r²SCAN+rVV10, the best at each charge that the defect held. A relaxation stops, often at its first step in the second functional, once it is predicted to gain under 4 meV more in the first or 8 meV in the second, and that gain is counted. One that runs out of steps may have up to 50 meV left. The size correction (after Kumagai and Oba) uses a static permittivity of 10 to 39 by axis, from our DFT code's perturbation theory with r²SCAN. That functional gives this crystal a direct gap of only 0.50 eV, so the permittivity is a rough one, from a coarse k-mesh that avoids the points of high symmetry.", "VASP then ran DD-RSH-CAM on four of the defect's structures and on the perfect cell, with the atoms held. Those are the states that were stable in r²SCAN or might become so, and the hybrid hasn't tested any other charge. The valence-band top is the perfect cell's highest level, moved by r²SCAN's step from its k-point to the true top, and the gap of 0.7 eV is DD-RSH-CAM's by our DFT code. These values leave out spin–orbit coupling, which narrows the ground state's gap by 0.08 eV. DD-RSH-CAM's share of exact exchange falls from 100% at short range to 7% at long range, which is the inverse of the crystal's electronic permittivity, and is half way between at 0.4 Å. Where a band edge is made of d levels whose shell isn't full, DD-RSH-CAM's gap can be far too wide: by 1 to 3 eV in the monoxides from MnO to NiO (Liu et al., 2020, J. Phys.: Condens. Matter 32, 015502). In our tests it is 0.7 eV too wide in TiO₂, whose shell is empty, and in LiCoO₂, whose cobalt has no moment, it is 6.5 eV where HSE06 gives 4.2.", "A charge of −1 isn't counted, since its last carriers are probably the band's own, which only so small a cell holds near the defect.", "As the Fermi level rises through the gap, the defect's charge seems to go from +1 to −1. (+1/−1) isn't settled, and came out 0.60 eV above the valence-band top and 0.07 eV below the conduction-band bottom. It takes more than one electron at once, but there the charge 0 lies 0.06 eV higher by a hydrogen-like estimate, so near that a negative U isn't shown.", "Counting from the valence-band top, the study from r²SCAN+rVV10's energies, in HSE06's gap of 0.7 eV, has (+1/0) shallow, about 0.015 eV from the conduction-band bottom by a hydrogen-like model.", "At a charge of +1, its 2 nearest Te (at first 3.16 to 3.23 Å away) move about 0.25 Å outwards. At a charge of −1, its 2 nearest Te (at first 3.16 to 3.23 Å away) move about 0.2 Å outwards.", "In DD-RSH-CAM some of the charge is in a band at a charge of 0, so that state is left out.", "The remaining notes are on the crystal's structure and ground state.", "In r²SCAN+rVV10, a gap as narrow as this crystal's is often half the real one, or less."]}, "run_times": {"this_property": ["Our DFT code, r²SCAN DFPT permittivity and Born charges with their ground state (12 atoms, 120 k-points, 378-point k-mesh for the density and further k-points of its own for the field's response): 10 min on 32 vCPUs (Intel Xeon).", "Our DFT code, RPA@r²SCAN dielectric matrix at one q-point with its ground state (12 atoms, 2 k-points, 1,635 empty bands, 150 eV screening cutoff): 52 s on 16 vCPUs (AMD EPYC).", "Our DFT code, DD-RSH-CAM single point, 2 runs (12 atoms, 48 k-points): 4.2 min each on 32 vCPUs (AMD EPYC).", "Our DFT code, DD-RSH-CAM's screened stand-in single point with band energies (12 atoms, 48 k-points, bands at 5 k-points): 4.8 min on 32 vCPUs (Intel Xeon).", "Our DFT code, r²SCAN single point (12 atoms, 36 k-points): 15 s on 4 vCPUs (AMD EPYC).", "Our DFT code, r²SCAN single point (12 atoms, 120 k-points): 14 s on 16 vCPUs (AMD EPYC).", "Our DFT code, r²SCAN single point with band energies, 3 runs (12 atoms, 72 k-points): from 12 s (bands at 30 k-points) to 35 s (bands at 204 k-points) on 16 vCPUs (AMD EPYC), summing to 64 s.", "Our DFT code, HSE06 single point with band energies (12 atoms, 48 k-points, bands at 5 k-points): 3.3 min on 32 vCPUs (AMD EPYC).", "Our DFT code, HSE06 single point (12 atoms, 48 k-points): 2.1 min on 32 vCPUs (AMD EPYC).", "Our DFT code, r²SCAN single point with band energies (12 atoms, 60 k-points, bands at 4 k-points): 28 s on 4 vCPUs (AMD EPYC).", "Our DFT code, r²SCAN DFPT permittivity and Born charges with their ground state (12 atoms, 36 k-points): 7.5 min on 16 vCPUs (AMD EPYC).", "Our DFT code, r²SCAN DFPT Γ-point phonons with their ground state (12 atoms, 36 k-points): 67 s on 16 vCPUs (AMD EPYC).", "pydefect, finite-size charge corrections, 20 runs: 2 to 4 s each on 4 vCPUs, summing to 49 s.", "Its runs, timed or not, include those on the perfect crystal, and the semilocal search for the defect's structures."]}}